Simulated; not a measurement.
{"film": "amorphous In–Ga–Zn oxide (In:Ga:Zn = 1:1:2)", "defect": "one added H", "method": "Plane-wave PAW DFT in VASP 6.6.1, with the potentials In_d, Ga_d_GW, Zn, O and H, at 450 eV, in a periodic amorphous cell of about 72 metal atoms, made self-consistent at the one k-point (¼, ¼, ¼). Each run begins with a rough one in PBEsol, which in a charged cell gives a BRMIX warning, as it starts from neutral atoms. Every run is a single point at a structure that r²SCAN relaxed in our DFT code, in a cell that a learned potential had quenched. A defect's structure is a minimum from a search about one site. It needn't be the lowest there, nor its charge the stable one. The cell has one defect for about 100 O, and a uniform background cancels any charge. Its O are matched to the perfect film's by the least movement, which also names any vacant site, and a distance from the defect is from the nearest of that site and its H. r²SCAN and LAK are meta-GGAs, and HSE06 is a screened hybrid. A shift is a core electron's binding energy, as XPS sees it, less its element's mean in the perfect cell. An initial-state shift has no hole, and is that of the depth of r²SCAN's 1s level, for the metals too. A shift with the hole comes from the cost in total energy of taking an electron from one atom's O 1s, In 3d, Ga 2p or Zn 2p shell and out of the cell, while the valence electrons relax, without spin, and the atoms and the other core electrons are held. That cost less the 1s level's depth is set against its mean over eight O, or two atoms of that metal, drawn at random from the perfect cell, and the difference is added to the initial-state shift. A defect's cell is aligned with the perfect one on the levels of the half of the atoms that lie furthest from the defect. The atoms described are any hydroxyl's O, the nearest metal to any H on metal and, where electrons are trapped, the nearby metal or pair of metals whose spheres gain most s electrons in r²SCAN. Beside an H, those must also match the metals that hold the electrons in our DFT code. If that leaves no O or no metal, the most changed one is added, which is that within 4 Å whose 1s level the defect moves most, up or down. In, Ga and Zn count as bonded to O within 2.65, 2.35 and 2.5 Å, and to H within 2.45, 2.2 and 2.25, and H to O within 1.3.", "film's_making": "The film is modelled by 8 cubic, periodic and stoichiometric cells of 162 atoms, with no surface and no hydrogen of their own. A learned potential cooled each from a melt, at 30 K/ps from 1,900 to 700 K, at no pressure. Most compositions were cooled more slowly, but those like this one then tend to crystallise. r²SCAN relaxed the cells to zero pressure, though a cube keeps a shear stress of about 1 GPa, and aged them: it put a vacancy (neutral, and +2) or a proton at each O, or a hydride beside each metal atom, relaxed, undid that and relaxed again, and kept any form that was over 0.04 eV lower with no O–O or metal–metal bond. A wider search can still find lower ones. A sputtered or ALD film isn't made so, and its structure may differ.", "known_errors": "An initial-state shift can have the wrong sign beside a defect: in our first 450 or so defects, r²SCAN's hole added 0.4 to 1.0 eV at a hydroxyl, and took 0.3 to 1.0 eV from a metal with trapped electrons, 0.2 ± 0.1 from a hydride's metal and 0.1 ± 0.2 from an O beside a vacancy. Beside a charged defect that was alone, with no free carriers, the shifts would be roughly 0.2 eV higher for each positive charge and lower for each negative one, which can be 100% of them, and that isn't added. The few drawn atoms leave the zero of the shifts with a hole unsure by about 0.04 eV, or 8% of a shift of 0.5 eV. In five defects' cells, a cutoff of 600 eV or four k-points moved r²SCAN's shifts by at most 0.01 eV, or 2% of their mean size. Between gases, such shifts were within about 5% of those of PySCF with all electrons, though each metal had only two or three gases. No larger cell was tried, and no second code has repeated a film.", "lab_check": "Against hydroxyls' measured O 1s shifts in eight crystalline hydroxides and oxyhydroxides, r²SCAN's were 14% (0.16 eV) off on average, mostly too small, which passes our bar of 25%. LAK's and HSE06's were 12% off. In amorphous InGaZnO₄, ZnGa₂O₄ and ZnAl₂O₄, seven separations of O 1s from a metal's line, less the same in that metal's own oxide, were 92% (0.23 eV) off in r²SCAN, which misses that bar, though the sources themselves scatter by 0.1 to 0.3 eV. The shifts of metal–metal bonds in GaSe and InSe had the right sign and were 33% too small, but are too few for a test. No shift at a vacancy or a hydride was checked.", "series": "XPS shifts: added H atoms in amorphous In–Ga–Zn oxide (In:Ga:Zn = 1:1:2)", "cell": {"name": "cell 2, site 115", "atoms_with_no_defect": "In18 Ga18 Zn36 O90", "side_Å": 12.79, "film's_density_g/cm³": 5.67}, "charge": "−1", "hydrogen_is": "a hydroxyl", "atoms_within_4_Å_of_the_defect_or_described_below,_by_their_numbers_in_this_cell,_xyz_in_Å": "H 162: 0.00 0.00 0.00; O 90: -0.49 0.26 -0.81; O 112: 0.97 0.28 1.59; In 13: -0.82 2.34 -0.51; O 120: 0.85 -2.22 -1.09; In 10: 0.46 -0.69 -2.51; In 14: 2.49 1.16 0.15; Zn 44: 0.77 -1.50 2.27; Ga 22: -0.10 1.38 2.62; O 115: -0.69 -2.56 1.44; O 123: 1.26 2.67 -0.71; Ga 18: -0.61 -3.07 -0.40; O 82: -0.94 2.59 1.55; Zn 42: -2.41 -1.71 1.44; O 140: -2.32 -2.37 -0.58; O 143: -1.49 0.28 3.19; O 91: -2.96 0.37 -2.28; O 76: 2.39 -2.38 1.65; Zn 49: 2.38 -3.12 -0.37", "about_this_form": ["Its H is bonded as at charge +1, and metals nearby trap the two further electrons. Except in Ga-rich films with no In, such forms nearly always lie over their site's form at +1 in HSE06, even with the Fermi level at the conduction edge.", "The film doesn't go back once this defect is undone, so its changes include a lasting rearrangement."], "atoms": [{"line": "O 1s of atom 90", "is": "a hydroxyl's O", "neighbours_(and_how_many_O_each_metal_has)": "In at 2.12 Å (5 O), In at 2.17 Å (5 O); H at 0.981 Å", "from_the_defect_Å": 0.98, "in_the_perfect_film": "Zn at 1.93 Å (4 O), In at 2.05 Å (5 O), In at 2.17 Å (5 O)", "moved_from_there_Å": 0.2, "initial-state_shift_in_r²SCAN_eV": 0.51, "of_which_the_change_from_the_perfect_film_eV": 0.91, "shift_with_the_hole_eV": {"r²SCAN": 1.0, "LAK": 1.16, "HSE06": 1.03}}, {"line": "In 3d of atom 14", "is": "a metal with a share of the trapped electrons", "neighbours": "O at 2.13, 2.13 and 2.26 Å; nearest metal Zn at 2.71 Å", "from_the_defect_Å": 2.75, "in_the_perfect_film": "O at 2.06, 2.10, 2.12, 2.28, 2.38 and 2.49 Å; nearest metal Zn at 2.93 Å", "moved_from_there_Å": 0.44, "s_electrons_gained_in_r²SCAN": 0.21, "initial-state_shift_in_r²SCAN_eV": 0.04, "of_which_the_change_from_the_perfect_film_eV": 0.15, "shift_with_the_hole_eV": {"r²SCAN": -0.48, "LAK": -0.48, "HSE06": -0.51}}], "other_atoms_within_4_Å": {"columns": "the atom (and its neighbours), its distance from the defect in Å, its initial-state shift in r²SCAN, and the change in that from the perfect film, in eV", "rows": ["O 112 (InGaZn, was InGaZn2) 1.88 -0.13 -0.23", "In 13 (5 O) 2.53 0.04 0.17", "O 120 (InGaZn) 2.62 -0.28 0.44", "In 10 (5 O) 2.64 0.02 0.35", "Zn 44 (4 O) 2.82 -0.13 -0.21", "Ga 22 (4 O) 2.97 -0.15 -0.07", "O 115 (InGaZn2) 3.02 0.33 0.14", "O 123 (In2Zn, was In2Zn2) 3.03 -0.67 -0.02", "Ga 18 (4 O) 3.15 -0.25 0.18", "O 82 (InGaZn) 3.16 -0.13 0.07", "Zn 42 (4 O) 3.29 0.76 0.80", "O 140 (InGaZn2) 3.37 -0.11 0.15", "O 143 (In2Ga) 3.53 0.28 0.17", "O 91 (InGaZn) 3.76 -0.34 0.09", "O 76 (GaZn3, was In2Zn2) 3.76 0.00 0.31", "Zn 49 (4 O) 3.94 -0.35 0.18"]}, "initial-state_shifts_in_r²SCAN_of_the_cell's_89_O_other_than_a_hydroxyl's": {"mean_change_from_the_perfect_film_of_the_9_within_4_Å_eV": 0.13, "greatest_eV": {"here": 0.79, "at_the_same_sites_in_the_perfect_film": 0.83}, "number_over_+0.8_eV": {"here": 0, "at_the_same_sites_in_the_perfect_film": 2}}, "rough_addition_to_the_shifts_beside_the_defect_if_it_were_alone,_with_no_background_or_free_carriers,_as_a_point_charge_in_the_film's_calculated_static_permittivity_eV": -0.23, "mean_seconds_for_one_hole_on_16_vCPUs,_with_the_last_two_starting_from_r²SCAN's_orbitals": {"the start in PBEsol": 188, "r²SCAN": 290, "LAK": 323, "HSE06": 2014}, "run_times": ["r²SCAN ground state, with core levels and field gradients, in VASP, 2 runs (162 to 163 atoms): 608 to 836 s each on 16 vCPUs (AMD EPYC, Intel Xeon).", "single points with a core hole in r²SCAN, then LAK, then HSE06, in VASP, 2 runs (163 atoms): 2,622 to 3,008 s each on 16 vCPUs (AMD EPYC, Intel Xeon).", "LAK ground state, with core levels and field gradients, in VASP (163 atoms): 891 s on 16 vCPUs (AMD EPYC).", "HSE06 ground state, with core levels and field gradients, in VASP (163 atoms): 2,999 s on 16 vCPUs (AMD EPYC)."]}